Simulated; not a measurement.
{"formula": "C10H5BrCl2N2", "space_group": "P2_1", "property": "spin–orbit splittings at the band edges", "method": {"name": "r²SCAN with spin–orbit coupling", "program": "dft", "known_error": "In our tests on 11 semiconductors with no atom heavier than tellurium, r²SCAN's split-off energies were typically 5% under the measured ones (in Carrier and Wei, arXiv:cond-mat/0403409), while its gaps are usually too narrow, and its spin splittings have had only one test against measurement (Sakano et al., arXiv:1205.3005)."}, "notes": ["The bands, and so the gap, were made self-consistent with spin–orbit coupling, with no atom moved.", "Coordinates of k are in the reciprocal axes of the conventional cell.", "The remaining notes are on the crystal's structure and ground state.", "In a crystal of molecules, the gap in r²SCAN+rVV10 was typically 35 to 45% narrower than by G₀W₀ in our tests."], "structure": {"cell": {"a": 7.316, "b": 7.191, "c": 10.167, "beta": 106.75}, "sites": [["C", "2a", 0.0183, 0.0082, 0.2314], ["C", "2a", 0.0406, 0.6788, 0.2027], ["C", "2a", 0.1226, 0.8436, 0.2636], ["C", "2a", 0.1434, 0.1894, 0.8861], ["C", "2a", 0.1643, 0.5, 0.8585], ["C", "2a", 0.3174, 0.8413, 0.3612], ["C", "2a", 0.3429, 0.3287, 0.5927], ["C", "2a", 0.3472, 0.8476, 0.5032], ["C", "2a", 0.4654, 0.3401, 0.4107], ["C", "2a", 0.4775, 0.83, 0.3134], ["H", "2a", 0.0786, 0.1387, 0.2771], ["H", "2a", 0.1151, 0.5473, 0.2247], ["H", "2a", 0.2516, 0.6241, 0.8838], ["H", "2a", 0.2154, 0.3226, 0.6265], ["H", "2a", 0.4625, 0.8241, 0.2044], ["N", "2a", 0.246, 0.3421, 0.9169], ["N", "2a", 0.3144, 0.3333, 0.4569], ["Br", "2a", 0.1379, 0.8614, 0.5752], ["Cl", "2a", 0.2524, 0.9855, 0.9617], ["Cl", "2a", 0.4217, 0.3365, 0.2341]], "relaxed_in": "r²SCAN+rVV10", "starting_structure": "a measured one from the Crystallography Open Database"}, "values": {"r²SCAN_gap_without_the_coupling_eV": 3.63, "r²SCAN_gap_with_the_coupling_eV": 3.62, "valence_top_at": "near k = (0, 0, 0.17)", "conduction_bottom_at": "zone-boundary point k = (0, 0, 0.5)", "valence_spin_splitting_meV": 5, "valence_spin_splitting_coefficient_α_eV_Å": 0.05, "conduction_spin_splitting_meV": 0, "conduction_spin_splitting_coefficient_α_eV_Å": "under 0.05"}, "ground_state": {"method": "r²SCAN+rVV10", "program": "dft", "energy_above_hull_meV_per_atom": 307, "magnetic_order": "none"}, "notes_on_the_results": {"notes": ["Without the coupling, neither edge is a threefold level that lies clear of the other bands, so no split-off energy is given.", "Spins at the valence edge: the band's two branches lie 5.0 meV apart. The edge lies 0.108 Å⁻¹ from Γ, where time reversal makes them meet, and under 1 meV higher than the band there. Near Γ they part by 2αk, with a linear coefficient α of 0.05 eV Å along [3 0 −2] and next to nothing across it. The spins keep mostly to one axis, along [2 0 −1]. Their component along it makes up 98% of their squared length, with each direction of k weighted by its splitting squared. Rashba's pattern makes up 0% of the spins' squared length, with the same weights.", "Spins at the conduction edge: the band's two branches lie within 1 meV of each other. Near the zone-boundary point k = (0, 0, 0.5) they have no splitting that is linear in k, or one with a coefficient under 0.05 eV Å."]}, "run_times": {"this_property": ["r²SCAN single point (40 atoms, 24 k-points): 21 s on 4 vCPUs (AMD EPYC).", "r²SCAN single point (40 atoms, 72 k-points): 16 s on 16 vCPUs (AMD EPYC).", "r²SCAN single point with band energies, 2 runs (40 atoms, 24 k-points): 14 s (bands at 21 k-points) and 25 s (bands at 56 k-points) on 16 vCPUs (AMD EPYC).", "r²SCAN+SOC single point with band energies (40 atoms, 24 k-points, with a search for the band edges over many further k-points): 2.0 min on 16 vCPUs (AMD EPYC).", "Together these used 48 vCPU-minutes."]}}